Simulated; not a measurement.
{"subject": "Diffusion of Ta along the Σ13 (320)[001] symmetric tilt boundary of Cu (fcc)", "series": ["Solutes and the host's own atoms diffusing along the Σ13 (320)[001] symmetric tilt boundary of Cu (fcc), in which the moving element changes", "Diffusion of Ta along grain boundaries of Cu (fcc), in which the boundary changes", "Diffusion of Ta along the Σ13 (320)[001] symmetric tilt boundary of metals, in which the host changes"], "method": "Plane-wave PAW r²SCAN, at a cutoff of 450 eV, with no spin–orbit coupling, zero-point energy, tunnelling or entropy. The periodic cell has 150 sites and one defect, 8.4 Å from its images. Its size is fixed, as are the atoms at its second boundary, 12.6 Å away. The perfect crystal's cell has 108 sites, and meshes that are about as dense. A learned potential proposed the defect's forms and the hops between them, some of several atoms at once, within about 4.5 Å of the boundary. An optimiser of ours then relaxed on r²SCAN's forces the forms that might be lowest, and the forms and saddles of the lowest routes, aiming at 0.03 eV/Å, on 6 k-points and with a Gaussian smearing of 0.25 eV. It passed by those of the host's hops that the potential, corrected by the case's DFT results, put about 0.3 eV or more under their route's top. Hops in which atoms pass from site to site in a ring round the cell were left out. Each relaxed hop was traced from end to end, in steps that move no atom by more than about 1 Å, so a short one may have no points but its ends and its top. No frequencies were calculated. Each energy is a single point on 35 k-points, with a search for lower electronic states, extrapolated from a smearing of 0.15 eV. There the program solves a few k-points and interpolates to the rest, and the search's trials take a coarser mesh. The other methods are such single points on r²SCAN's deciding structures, on 35 k-points, scaled to their own volume of Cu: PBEsol (360 eV, lengths × 0.9964) and RPBE (360 eV, lengths × 1.0269). Lengths, charges and moments are r²SCAN's. A route is a chain of hops that carries Ta on without end, at least partly along the named direction, and its migration barrier is its highest point over that defect's lowest form. A guest and its vacancy or extra atom travel together, within about half the cell's width, so routes on which they part are left out. Each activation energy counts from the lowest state in its own cell, so where the boundary binds the mover it can have a higher one than the crystal and still carry more. An activation energy adds the cost of forming that defect from the lowest state of Ta in the same cell, with the host's atoms taken from or given to the perfect crystal.", "known_errors": "In random cases without a gap, a second search, twice as hard and on another potential, changed the easiest direction's value by 0.03 eV on average (2% of the mean value), and by over 0.1 eV in 4 of 32, and the other direction's by 0.02 eV on average (1% of the mean value), and by over 0.1 eV in 3 of 32. In tests, mostly of metals' grain boundaries, a new search in a cell of about twice the area changed the easiest direction's value by 0.15 eV on average (8% of the mean value), and by over 0.1 eV in 7 of 12, and the other direction's by 0.13 eV on average (6% of the mean value), and by over 0.1 eV in 3 of 11. One ordered boundary or interface at 0 K isn't a real one, which is more disordered and has many routes.", "lab_check": "This sort missed its lab check, of activation energies in metals. Differences between guests in one metal were off by 0.41 eV, or 148% of their measured size. Differences between metals' self-diffusion were off by 0.50 eV, or 54% of their measured size. Most guests' measurements are of the triple product, which includes segregation, and were compared with the route's top over the guest in the perfect crystal. The median of three of our higher-energy boundaries stood for a polycrystal. Each was taken in its easiest direction, though a real polycrystal needs the harder ones too.", "clean_boundary": {"method": "r²SCAN", "crystal": "fcc", "sigma": 13, "disorientation_deg": 22.62, "energy_J_m2": 0.842, "excess_volume_A": 0.23, "work_of_separation_J_m2": 3.01, "roomiest_hole_radius_A": 1.97, "roomiest_hole_radius_in_the_bulk_A": 1.79, "repeat_in_coincidence_cells": 1, "found_by": "A search of 3,648 trials on interatomic potentials, ranked by the learned PET-MAD, varied the grains' slide, the boundary's number of atoms and its repeat, at the crystal's composition. r²SCAN relaxed the lowest candidates, and this is the lowest of those that ended soundly, or the simplest that ties with it. Another form lies within 3% of its energy."}, "doubts": ["Some of these results are doubtful; see the notes after them."], "in_the_perfect_crystal": [{"defect": "Ta on a site", "searched": {"PET-MAD": {"starts": 5, "forms": 1}, "r²SCAN": {"forms": 1}}, "forms": [{"form": "A", "Ta": {"neighbours_A": {"Cu": [2.59, 2.59, 2.59, 2.59, 2.59, 2.59, 2.59, 2.59, 2.59, 2.59, 2.59, 2.59]}, "next_atom_beyond_those_A": 3.57, "Voronoi_volume_A3": 12.3, "from_the_nearest_Cu_site_A": 0.0, "Bader_charge_e": 1.18, "moment_muB": 0.0}, "over_the_lowest_form_eV": {"r²SCAN": 0.0}}], "lowest_form_over_the_lowest_state_of_Ta_here_eV": {"r²SCAN": 0.0, "PBEsol": 0.0, "RPBE": 0.0}}, {"defect": "Ta in place of Cu, with one Cu vacancy", "searched": {"PET-MAD": {"starts": 20, "forms": 6, "paths": 8}, "r²SCAN": {"forms": 6, "paths": 2}}, "forms": [{"form": "A", "Ta": {"neighbours_A": {"Cu": [2.59, 2.59, 2.59, 2.59, 2.59, 2.59, 2.59, 2.59, 2.6, 2.6, 2.6, 2.6]}, "next_atom_beyond_those_A": 3.57, "Voronoi_volume_A3": 12.3, "from_the_nearest_Cu_site_A": 0.01, "Bader_charge_e": 1.18, "moment_muB": 0.0}, "emptiest_Cu_site_before_it_was_emptied": {"neighbours_A": {"Cu": [2.53, 2.53, 2.53, 2.53, 2.53, 2.53, 2.53, 2.53, 2.53, 2.53, 2.53, 2.53]}, "next_atom_beyond_those_A": 3.58, "Voronoi_volume_A3": 11.4}, "nearest_atom_to_that_site_now_A": 2.48, "Ta_to_that_A": 6.68, "over_the_lowest_form_eV": {"r²SCAN": 0.0}}, {"form": "B", "Ta": {"neighbours_A": {"Cu": [2.55, 2.55, 2.55, 2.55, 2.58, 2.58, 2.64, 2.64, 2.64, 2.64, 2.67]}, "next_atom_beyond_those_A": 3.39, "Voronoi_volume_A3": 13.5, "from_the_nearest_Cu_site_A": 0.16, "Bader_charge_e": 1.19, "moment_muB": 0.0}, "emptiest_Cu_site_before_it_was_emptied": {"neighbours_A": {"Cu": [2.53, 2.53, 2.53, 2.53, 2.53, 2.53, 2.53, 2.53, 2.53, 2.53, 2.53, 2.53]}, "next_atom_beyond_those_A": 3.58, "Voronoi_volume_A3": 11.4}, "nearest_atom_to_that_site_now_A": 2.36, "Ta_to_that_A": 2.36, "over_the_lowest_form_eV": {"r²SCAN": 0.01}}, {"form": "C", "Ta": {"neighbours_A": {"Cu": [2.58, 2.58, 2.58, 2.58, 2.59, 2.59, 2.6, 2.6, 2.6, 2.6, 2.61, 2.62]}, "next_atom_beyond_those_A": 3.55, "Voronoi_volume_A3": 12.3, "from_the_nearest_Cu_site_A": 0.03, "Bader_charge_e": 1.18, "moment_muB": 0.0}, "emptiest_Cu_site_before_it_was_emptied": {"neighbours_A": {"Cu": [2.53, 2.53, 2.53, 2.53, 2.53, 2.53, 2.53, 2.53, 2.53, 2.53, 2.53, 2.53]}, "next_atom_beyond_those_A": 3.58, "Voronoi_volume_A3": 11.4}, "nearest_atom_to_that_site_now_A": 2.41, "Ta_to_that_A": 5.03, "over_the_lowest_form_eV": {"r²SCAN": 0.02}}, {"form": "D", "Ta": {"neighbours_A": {"Cu": [2.58, 2.58, 2.58, 2.59, 2.59, 2.59, 2.59, 2.59, 2.59, 2.59, 2.59, 2.59]}, "next_atom_beyond_those_A": 3.57, "Voronoi_volume_A3": 12.2, "from_the_nearest_Cu_site_A": 0.0, "Bader_charge_e": 1.17, "moment_muB": 0.0}, "emptiest_Cu_site_before_it_was_emptied": {"neighbours_A": {"Cu": [2.53, 2.53, 2.53, 2.53, 2.53, 2.53, 2.53, 2.53, 2.53, 2.53, 2.53, 2.53]}, "next_atom_beyond_those_A": 3.58, "Voronoi_volume_A3": 11.4}, "nearest_atom_to_that_site_now_A": 2.48, "Ta_to_that_A": 3.58, "over_the_lowest_form_eV": {"r²SCAN": 0.06}}], "lowest_form_over_the_lowest_state_of_Ta_here_eV": {"r²SCAN": 1.12, "PBEsol": 1.22, "RPBE": 0.97}, "main_hops": [{"hop": 1, "between_forms": ["B", "B"], "atoms_that_move_A": [["Ta", 2.2]], "Ta_at_the_top": {"neighbours_A": {"Cu": [2.45, 2.45, 2.45, 2.45, 2.75, 2.75, 2.75, 2.75]}, "next_atom_beyond_those_A": 3.27, "Voronoi_volume_A3": 15.1, "Bader_charge_e": 1.21, "moment_muB": 0.0}, "top_over_its_two_ends_eV": {"r²SCAN": [0.76, 0.76]}, "top_over_the_lowest_form_eV": {"r²SCAN": 0.77}}], "lowest_route_in_any_direction": {"hops_in_a_repeat": 5, "repeat_A": 2.53, "highest_hop": 1, "migration_barrier_eV": {"r²SCAN": 0.77, "PBEsol": 0.75, "RPBE": 0.79}}}, {"defect": "Ta as an interstitial, or on a site beside an interstitial Cu atom", "not_calculated": "The learned potential put this defect's forms, and any routes that it found, over 1 eV above another's."}], "at_the_boundary": [{"defect": "Ta on a site", "searched": {"PET-MAD": {"starts": 26, "forms": 10}, "r²SCAN": {"forms": 1}}, "forms": [{"form": "A", "Ta": {"height_A": 0.0, "neighbours_A": {"Cu": [2.68, 2.68, 2.68, 2.69, 2.69, 2.69, 2.71, 2.71, 2.71, 2.72, 2.73, 2.8, 2.8]}, "next_atom_beyond_those_A": 3.53, "Voronoi_volume_A3": 14.1, "from_the_nearest_Cu_site_A": 0.03, "Bader_charge_e": 1.23, "moment_muB": 0.0}, "over_the_lowest_form_eV": {"r²SCAN": 0.0}}], "lowest_form_over_the_lowest_state_of_Ta_here_eV": {"r²SCAN": 0.0, "PBEsol": 0.0, "RPBE": 0.0}}, {"defect": "Ta in place of Cu, with one Cu vacancy", "searched": {"PET-MAD": {"starts": 207, "forms": 155, "paths": 228}, "r²SCAN": {"forms": 10, "paths": 8, "further_tops_looked_at": 4}}, "forms": [{"form": "A", "Ta": {"height_A": 1.27, "neighbours_A": {"Cu": [2.61, 2.68, 2.71, 2.72, 2.74, 2.77, 2.79, 2.79, 2.8, 2.84, 2.85, 2.88, 2.9, 3.01, 3.02, 3.23]}, "next_atom_beyond_those_A": 3.96, "Voronoi_volume_A3": 14.6, "from_the_nearest_Cu_site_A": 0.57, "Bader_charge_e": 1.27, "moment_muB": 0.0}, "emptiest_Cu_site_before_it_was_emptied": {"height_A": 1.13, "neighbours_A": {"Cu": [2.27, 2.36, 2.41, 2.41, 2.45, 2.45, 2.51, 2.51, 2.53, 2.68]}, "next_atom_beyond_those_A": 3.32, "Voronoi_volume_A3": 11.3}, "nearest_atom_to_that_site_now_A": 1.53, "Ta_to_that_A": 2.14, "host_atoms_well_off_their_sites": 1, "over_the_lowest_form_eV": {"r²SCAN": 0.0}}, {"form": "B", "Ta": {"height_A": 0.09, "neighbours_A": {"Cu": [2.48, 2.53, 2.54, 2.56, 2.56, 2.56, 2.61, 2.62, 2.64, 2.73, 2.77]}, "next_atom_beyond_those_A": 3.22, "Voronoi_volume_A3": 13.0, "from_the_nearest_Cu_site_A": 0.22, "Bader_charge_e": 1.17, "moment_muB": 0.0}, "emptiest_Cu_site_before_it_was_emptied": {"height_A": 1.13, "neighbours_A": {"Cu": [2.27, 2.36, 2.41, 2.41, 2.45, 2.45, 2.51, 2.51, 2.53, 2.68]}, "next_atom_beyond_those_A": 3.32, "Voronoi_volume_A3": 11.3}, "nearest_atom_to_that_site_now_A": 1.86, "Ta_to_that_A": 2.3, "over_the_lowest_form_eV": {"r²SCAN": 0.92}}, {"form": "C", "Ta": {"height_A": 0.85, "neighbours_A": {"Cu": [2.41, 2.51, 2.55, 2.57, 2.58, 2.58, 2.62, 2.62, 2.65, 2.68, 2.74, 2.91]}, "next_atom_beyond_those_A": 3.36, "Voronoi_volume_A3": 12.6, "from_the_nearest_Cu_site_A": 0.43, "Bader_charge_e": 1.18, "moment_muB": 0.0}, "emptiest_Cu_site_before_it_was_emptied": {"height_A": 1.13, "neighbours_A": {"Cu": [2.27, 2.36, 2.41, 2.41, 2.45, 2.45, 2.51, 2.51, 2.53, 2.68]}, "next_atom_beyond_those_A": 3.32, "Voronoi_volume_A3": 11.3}, "nearest_atom_to_that_site_now_A": 1.81, "Ta_to_that_A": 4.02, "over_the_lowest_form_eV": {"r²SCAN": 0.96}}, {"form": "D", "Ta": {"height_A": 1.25, "neighbours_A": {"Cu": [2.47, 2.48, 2.57, 2.57, 2.58, 2.62, 2.63, 2.66, 2.71, 2.83, 2.88, 3.07]}, "next_atom_beyond_those_A": 3.14, "Voronoi_volume_A3": 13.3, "from_the_nearest_Cu_site_A": 0.76, "Bader_charge_e": 1.19, "moment_muB": 0.0}, "emptiest_Cu_site_before_it_was_emptied": {"height_A": 1.74, "neighbours_A": {"Cu": [2.41, 2.41, 2.47, 2.49, 2.49, 2.59, 2.62, 2.66, 2.66, 2.66, 2.66]}, "next_atom_beyond_those_A": 3.33, "Voronoi_volume_A3": 12.5}, "nearest_atom_to_that_site_now_A": 1.51, "Ta_to_that_A": 1.7, "host_atoms_well_off_their_sites": 3, "over_the_lowest_form_eV": {"r²SCAN": 1.06}}, {"form": "E", "Ta": {"height_A": 1.0, "neighbours_A": {"Cu": [2.39, 2.5, 2.5, 2.51, 2.59, 2.6, 2.61, 2.62, 2.63, 2.76, 3.04]}, "next_atom_beyond_those_A": 3.34, "Voronoi_volume_A3": 12.9, "from_the_nearest_Cu_site_A": 0.29, "Bader_charge_e": 1.15, "moment_muB": 0.0}, "emptiest_Cu_site_before_it_was_emptied": {"height_A": 1.13, "neighbours_A": {"Cu": [2.27, 2.36, 2.41, 2.41, 2.45, 2.45, 2.51, 2.51, 2.53, 2.68]}, "next_atom_beyond_those_A": 3.32, "Voronoi_volume_A3": 11.3}, "nearest_atom_to_that_site_now_A": 1.72, "Ta_to_that_A": 3.54, "over_the_lowest_form_eV": {"r²SCAN": 1.23}}], "main_hops": [{"hop": 1, "between_forms": ["A", "D"], "atoms_that_move_A": [["Cu", 1.6], ["Ta", 1.48], ["Cu", 1.3], ["Cu", 1.09], ["Cu", 0.99]], "Ta_at_the_top": {"height_A": 1.25, "neighbours_A": {"Cu": [2.47, 2.48, 2.57, 2.57, 2.58, 2.62, 2.63, 2.66, 2.71, 2.83, 2.88, 3.07]}, "next_atom_beyond_those_A": 3.14, "Voronoi_volume_A3": 13.3, "Bader_charge_e": 1.19, "moment_muB": 0.0}, "top": "Its higher end, as no barrier was found between the two.", "top_over_its_two_ends_eV": {"r²SCAN": [1.06, 0.0]}, "top_over_the_lowest_form_eV": {"r²SCAN": 1.06}}, {"hop": 2, "between_forms": ["C", "E"], "atoms_that_move_A": [["Cu", 1.25]], "Cu_at_the_top": {"height_A": 0.58, "neighbours_A": {"Cu": [2.41, 2.41, 2.46, 2.47, 2.55, 2.67, 2.7, 2.71, 2.71, 2.76, 2.77]}, "next_atom_beyond_those_A": 3.19, "Voronoi_volume_A3": 13.0, "Bader_charge_e": 0.04, "moment_muB": 0.0}, "top": "Its higher end, as no barrier was found between the two.", "top_over_its_two_ends_eV": {"r²SCAN": [0.27, 0.0]}, "top_over_the_lowest_form_eV": {"r²SCAN": 1.23}}, {"hop": 3, "between_forms": ["D", "E"], "atoms_that_move_A": [["Cu", 1.07], ["Cu", 1.03], ["Cu", 0.98]], "Cu_at_the_top": {"height_A": 1.23, "neighbours_A": {"Cu": [2.29, 2.33, 2.36, 2.36, 2.38, 2.4, 2.4, 2.48, 2.5]}, "next_atom_beyond_those_A": 3.04, "Voronoi_volume_A3": 10.8, "Bader_charge_e": -0.11, "moment_muB": -0.0}, "top_over_its_two_ends_eV": {"r²SCAN": [0.21, 0.04]}, "top_over_the_lowest_form_eV": {"r²SCAN": 1.27}}, {"hop": 4, "between_forms": ["C", "B"], "atoms_that_move_A": [["Cu", 2.55], ["Ta", 2.29], ["Cu", 1.04], ["Cu", 0.91], ["Cu", 0.85]], "Ta_at_the_top": {"height_A": 0.85, "neighbours_A": {"Cu": [2.35, 2.48, 2.52, 2.6, 2.62, 2.64, 2.67, 2.67, 2.71]}, "next_atom_beyond_those_A": 3.12, "Voronoi_volume_A3": 14.4, "Bader_charge_e": 1.18, "moment_muB": 0.0}, "top_over_its_two_ends_eV": {"r²SCAN": [1.03, 1.06]}, "top_over_the_lowest_form_eV": {"r²SCAN": 1.99}}], "lowest_route_along_[001]": {"hops_in_a_repeat": 10, "repeat_A": {"[001]": 3.58, "[2-30]": 0.0}, "highest_hop": 3, "migration_barrier_eV": {"r²SCAN": 1.27, "PBEsol": 1.28, "RPBE": 1.0}}, "lowest_route_along_[2-30]": {"hops_in_a_repeat": 18, "repeat_A": {"[001]": 1.79, "[2-30]": 6.45}, "highest_hop": 4, "migration_barrier_eV": {"r²SCAN": 1.99, "PBEsol": 2.07, "RPBE": 1.7}}}, {"defect": "Ta as an interstitial, or on a site beside an interstitial Cu atom", "searched": {"PET-MAD": {"starts": 144, "forms": 65, "paths": 517}, "r²SCAN": {"forms": 11, "paths": 7, "further_tops_looked_at": 4}}, "forms": [{"form": "A", "Ta": {"height_A": 0.0, "neighbours_A": {"Cu": [2.69, 2.7, 2.7, 2.7, 2.71, 2.71, 2.71, 2.71, 2.74, 2.74, 2.78, 2.86, 2.86, 3.21, 3.22]}, "next_atom_beyond_those_A": 3.92, "Voronoi_volume_A3": 14.3, "from_the_nearest_Cu_site_A": 0.09, "Bader_charge_e": 1.25, "moment_muB": 0.0}, "Cu_atom_farthest_off_a_site": {"height_A": 0.0, "neighbours_A": {"Cu": [2.24, 2.24, 2.41, 2.41, 2.5, 2.5, 2.5, 2.5, 2.63, 2.72, 2.72]}, "next_atom_beyond_those_A": 3.45, "Voronoi_volume_A3": 11.0, "from_the_nearest_Cu_site_A": 1.75}, "Ta_to_that_A": 5.41, "host_atoms_well_off_their_sites": 1, "over_the_lowest_form_eV": {"r²SCAN": 0.0}}, {"form": "B", "Ta": {"height_A": 0.0, "neighbours_A": {"Cu": [2.51, 2.61, 2.61, 2.67, 2.67, 2.67, 2.72, 2.72, 2.74, 2.74, 2.85, 2.85, 3.09, 3.09, 3.32]}, "next_atom_beyond_those_A": 3.86, "Voronoi_volume_A3": 13.8, "from_the_nearest_Cu_site_A": 0.2, "Bader_charge_e": 1.24, "moment_muB": 0.0}, "Cu_atom_farthest_off_a_site": {"height_A": 0.0, "neighbours_A": {"Cu": [2.24, 2.24, 2.36, 2.36, 2.41, 2.43, 2.46, 2.46], "Ta": [2.51]}, "next_atom_beyond_those_A": 3.08, "Voronoi_volume_A3": 10.8, "from_the_nearest_Cu_site_A": 1.82}, "Ta_to_that_A": 2.51, "host_atoms_well_off_their_sites": 1, "over_the_lowest_form_eV": {"r²SCAN": 0.36}}, {"form": "C", "Ta": {"height_A": 1.11, "neighbours_A": {"Cu": [2.43, 2.5, 2.51, 2.54, 2.59, 2.61, 2.62, 2.63, 2.64, 2.65, 2.68]}, "next_atom_beyond_those_A": 3.16, "Voronoi_volume_A3": 12.7, "from_the_nearest_Cu_site_A": 0.18, "Bader_charge_e": 1.18, "moment_muB": 0.0}, "Cu_atom_farthest_off_a_site": {"height_A": 0.04, "neighbours_A": {"Cu": [2.24, 2.29, 2.39, 2.42, 2.5, 2.53, 2.59, 2.65, 2.67, 2.67], "Ta": [2.59]}, "next_atom_beyond_those_A": 3.51, "Voronoi_volume_A3": 11.2, "from_the_nearest_Cu_site_A": 1.7}, "Ta_to_that_A": 2.59, "host_atoms_well_off_their_sites": 1, "over_the_lowest_form_eV": {"r²SCAN": 1.18}}, {"form": "D", "Ta": {"height_A": 1.23, "neighbours_A": {"Cu": [2.53, 2.59, 2.6, 2.62, 2.64, 2.65, 2.65, 2.67, 2.7, 2.74, 2.83, 2.94, 3.25]}, "next_atom_beyond_those_A": 3.62, "Voronoi_volume_A3": 13.8, "from_the_nearest_Cu_site_A": 0.11, "Bader_charge_e": 1.22, "moment_muB": 0.0}, "Cu_atom_farthest_off_a_site": {"height_A": 0.24, "neighbours_A": {"Cu": [2.2, 2.26, 2.33, 2.36, 2.44, 2.45, 2.55, 2.57, 2.75, 2.78]}, "next_atom_beyond_those_A": 3.21, "Voronoi_volume_A3": 11.4, "from_the_nearest_Cu_site_A": 1.76}, "Ta_to_that_A": 3.71, "host_atoms_well_off_their_sites": 3, "over_the_lowest_form_eV": {"r²SCAN": 1.5}}, {"form": "E", "Ta": {"height_A": 0.0, "neighbours_A": {"Cu": [2.38, 2.38, 2.53, 2.53, 2.62, 2.62, 2.62, 2.62, 2.64, 2.64, 2.73]}, "next_atom_beyond_those_A": 3.55, "Voronoi_volume_A3": 12.3, "from_the_nearest_Cu_site_A": 1.73, "Bader_charge_e": 1.14, "moment_muB": 0.0}, "over_the_lowest_form_eV": {"r²SCAN": 1.56}}], "main_hops": [{"hop": 1, "between_forms": ["E", "B"], "atoms_that_move_A": [["Cu", 1.91], ["Ta", 1.84]], "Ta_at_the_top": {"height_A": 0.0, "neighbours_A": {"Cu": [2.41, 2.41, 2.46, 2.53, 2.53, 2.58, 2.58, 2.61, 3.04, 3.05, 3.05, 3.09, 3.12, 3.13]}, "next_atom_beyond_those_A": 3.82, "Voronoi_volume_A3": 13.0, "Bader_charge_e": 1.16, "moment_muB": 0.0}, "top_over_its_two_ends_eV": {"r²SCAN": [0.16, 1.36]}, "top_over_the_lowest_form_eV": {"r²SCAN": 1.72}}, {"hop": 2, "between_forms": ["D", "C"], "atoms_that_move_A": [["Cu", 2.85], ["Ta", 2.75], ["Cu", 1.31], ["Cu", 0.88]], "Ta_at_the_top": {"height_A": 1.23, "neighbours_A": {"Cu": [2.42, 2.45, 2.48, 2.53, 2.55, 2.57, 2.58, 2.65, 2.75, 2.79, 2.93]}, "next_atom_beyond_those_A": 3.23, "Voronoi_volume_A3": 12.9, "Bader_charge_e": 1.19, "moment_muB": 0.0}, "top_over_its_two_ends_eV": {"r²SCAN": [1.06, 1.39]}, "top_over_the_lowest_form_eV": {"r²SCAN": 2.56}}], "lowest_route_along_[001]": {"hops_in_a_repeat": 3, "repeat_A": {"[001]": 3.58, "[2-30]": 0.0}, "highest_hop": 1, "migration_barrier_eV": {"r²SCAN": 1.72, "PBEsol": 1.75, "RPBE": 1.41}}, "lowest_route_along_[2-30]": {"hops_in_a_repeat": 7, "repeat_A": {"[001]": 1.79, "[2-30]": 6.45}, "highest_hop": 2, "migration_barrier_eV": {"r²SCAN": 2.56, "PBEsol": 2.61, "RPBE": 2.12}}}], "result": {"in the perfect crystal": {"carried_in_r²SCAN_by": "Ta in place of Cu, with one Cu vacancy", "activation_energy_eV": {"r²SCAN": 1.89, "PBEsol": 1.97, "RPBE": 1.76}}, "along [001]": {"carried_in_r²SCAN_by": "Ta in place of Cu, with one Cu vacancy", "activation_energy_eV": {"r²SCAN": 1.49, "PBEsol": 1.5, "RPBE": 1.2}}, "along [2-30]": {"carried_in_r²SCAN_by": "Ta in place of Cu, with one Cu vacancy", "activation_energy_eV": {"r²SCAN": 2.2, "PBEsol": 2.29, "RPBE": 1.9}}, "segregation_energy_eV_negative_if_bound": {"r²SCAN": -0.8, "PBEsol": -0.81, "RPBE": -0.58}, "easiest_top_over_the_lowest_state_in_the_perfect_crystal_eV": {"r²SCAN": 0.69, "PBEsol": 0.69, "RPBE": 0.62}, "easiest_direction_less_the_perfect_crystal_eV": {"r²SCAN": -0.4, "PBEsol": -0.47, "RPBE": -0.56}, "agreement": "The methods agree on the sign. In r²SCAN, PBEsol and RPBE the activation energy is lower along the boundary. They span 0.16 eV, or 29% of the largest.", "with_the_segregation_energy_counted": {"about": "That difference plus the segregation energy is the change in the activation energy of the flux of Ta, while it's dilute and in equilibrium with the perfect crystal. A strongly bound one soon fills its sites, and then gains less.", "easiest_direction_less_the_perfect_crystal_eV": {"r²SCAN": -1.2, "PBEsol": -1.28, "RPBE": -1.14}, "agreement": "The methods agree on the sign. In r²SCAN, PBEsol and RPBE that flux has a lower activation energy along the boundary. They span 0.14 eV, or 11% of the largest."}, "log10_rates": {"about": "The common logarithm of (kT/h) exp(−E/kT), per second, with that activation energy as E. The prefactor is assumed, and entropies and correlation are left out, so it may be off by a few powers of ten.", "at_100_C": {"easiest direction": {"r²SCAN": -7.2, "PBEsol": -7.4, "RPBE": -3.3, "spread": 4.1}, "perfect crystal": {"r²SCAN": -12.6, "PBEsol": -13.7, "RPBE": -10.9, "spread": 2.8}}, "at_400_C": {"easiest direction": {"r²SCAN": 2.0, "PBEsol": 1.9, "RPBE": 4.2, "spread": 2.3}, "perfect crystal": {"r²SCAN": -1.0, "PBEsol": -1.6, "RPBE": -0.0, "spread": 1.6}}}}, "structures": {"of": "Ta in place of Cu, with one Cu vacancy, at the boundary, relaxed in r²SCAN", "cell_A": [[5.3635, 6.4461, 0.0], [-5.3635, 6.4461, 0.0], [0.0, 0.0, 25.2424]], "boundary_at_z_A": 12.62, "symbols": "Cu Cu Cu Cu Cu Cu Cu Cu Cu Cu Cu Cu Cu Cu Cu Cu Cu Cu Cu Cu Cu Cu Cu Cu Cu Cu Cu Cu Cu Cu Cu Cu Cu Cu Cu Cu Cu Cu Cu Cu Cu Cu Cu Cu Cu Cu Cu Cu Cu Cu Cu Cu Cu Cu Cu Cu Cu Cu Cu Cu Cu Cu Cu Cu Cu Cu Cu Cu Cu Cu Cu Cu Cu Cu Cu Cu Cu Cu Cu Cu Cu Cu Cu Cu Cu Cu Cu Cu Cu Cu Cu Cu Cu Cu Cu Cu Cu Cu Cu Cu Cu Cu Cu Cu Cu Cu Cu Cu Cu Cu Cu Cu Cu Cu Cu Cu Cu Cu Cu Cu Cu Cu Cu Cu Cu Cu Cu Cu Cu Cu Cu Cu Cu Cu Cu Cu Cu Cu Cu Cu Cu Cu Cu Cu Cu Cu Cu Cu Ta", "lowest_form_A": [[-0.0, 8.95, 0.0], [1.79, 12.72, 0.0], [-0.0, 11.37, 1.13], [1.79, 7.45, 1.27], [1.79, 9.88, 1.74], [1.79, 9.88, 23.51], [1.79, 7.45, 23.97], [-0.0, 11.37, 24.11], [1.79, 2.5, 0.0], [3.58, 6.27, 0.0], [1.79, 4.93, 1.13], [3.58, 1.01, 1.27], [3.58, 3.43, 1.74], [3.58, 3.43, 23.51], [3.58, 1.01, 23.97], [1.79, 4.93, 24.11], [3.58, 8.95, 0.0], [5.36, 12.72, 0.0], [3.58, 11.37, 1.13], [5.36, 7.45, 1.27], [5.36, 9.88, 1.74], [5.36, 9.88, 23.51], [5.36, 7.45, 23.97], [3.58, 11.37, 24.11], [1.79, 12.38, 2.46], [0.0, 8.43, 2.73], [0.01, 10.84, 3.45], [1.78, 6.91, 3.82], [1.78, 9.36, 4.31], [1.8, 11.83, 4.91], [0.01, 7.87, 5.29], [0.02, 10.32, 5.88], [-1.77, 6.34, 6.36], [1.78, 8.84, 6.83], [1.79, 11.3, 7.41], [0.02, 7.31, 7.77], [0.01, 9.79, 8.41], [-0.06, 12.25, 8.77], [1.73, 8.31, 9.33], [1.68, 10.79, 10.0], [0.14, 6.65, 10.14], [-0.08, 11.93, 11.36], [0.1, 6.57, 12.55], [1.68, 10.71, 12.75], [1.7, 8.2, 13.37], [-0.05, 12.13, 13.95], [-0.0, 9.66, 14.32], [0.01, 7.13, 14.94], [1.78, 11.1, 15.33], [1.77, 8.63, 15.89], [-0.0, 12.57, 16.42], [0.01, 10.08, 16.87], [0.0, 7.58, 17.42], [1.8, 11.54, 17.85], [1.78, 9.05, 18.4], [-1.78, 6.56, 18.89], [0.0, 10.51, 19.35], [0.0, 8.03, 19.93], [1.79, 11.98, 20.34], [1.78, 9.47, 20.92], [1.78, 7.02, 21.41], [0.0, 10.92, 21.79], [0.0, 8.48, 22.5], [1.79, 12.42, 22.79], [3.58, 5.93, 2.46], [1.79, 1.98, 2.73], [1.79, 4.39, 3.45], [3.58, 0.47, 3.84], [3.59, 2.92, 4.3], [3.57, 5.38, 4.89], [1.8, 1.43, 5.27], [1.78, 3.87, 5.88], [-0.0, -0.08, 6.31], [3.6, 2.38, 6.79], [3.59, 4.81, 7.34], [1.81, 0.88, 7.72], [1.84, 3.32, 8.37], [1.86, 5.76, 8.78], [3.62, 1.88, 9.25], [3.64, 4.3, 9.96], [1.6, 0.45, 10.12], [2.14, 2.81, 11.34], [1.91, 5.38, 11.36], [3.57, 0.8, 11.32], [1.64, 0.36, 12.58], [3.63, 4.23, 12.77], [3.63, 1.77, 13.45], [1.84, 5.64, 13.93], [1.85, 3.17, 14.35], [1.82, 0.7, 15.0], [3.58, 4.64, 15.39], [3.6, 2.17, 15.92], [1.76, 6.1, 16.41], [1.79, 3.62, 16.87], [1.81, 1.14, 17.45], [3.57, 5.09, 17.87], [3.59, 2.61, 18.41], [0.0, 0.12, 18.9], [1.79, 4.05, 19.35], [1.8, 1.58, 19.94], [3.57, 5.53, 20.34], [3.58, 3.03, 20.92], [3.58, 0.57, 21.41], [1.79, 4.47, 21.79], [1.79, 2.04, 22.5], [3.58, 5.98, 22.79], [5.36, 12.37, 2.46], [3.57, 8.43, 2.72], [3.57, 10.83, 3.45], [5.37, 6.92, 3.83], [5.36, 9.36, 4.29], [5.35, 11.81, 4.92], [3.56, 7.88, 5.26], [3.56, 10.32, 5.91], [1.77, 6.34, 6.31], [5.35, 8.85, 6.73], [5.34, 11.25, 7.47], [3.53, 7.34, 7.72], [3.52, 9.82, 8.5], [3.54, 12.27, 8.93], [5.33, 8.31, 9.04], [5.54, 10.56, 10.03], [3.56, 6.89, 10.16], [2.9, 9.02, 11.38], [3.66, 11.36, 11.38], [5.25, 8.28, 11.37], [3.56, 6.84, 12.57], [5.54, 10.48, 12.71], [5.34, 8.19, 13.68], [3.55, 12.13, 13.82], [3.51, 9.66, 14.22], [3.53, 7.17, 15.0], [5.35, 11.05, 15.27], [5.36, 8.63, 16.0], [3.6, 12.54, 16.37], [3.56, 10.06, 16.83], [3.55, 7.59, 17.45], [5.35, 11.51, 17.84], [5.36, 9.04, 18.43], [1.78, 6.55, 18.9], [3.57, 10.49, 19.34], [3.57, 8.03, 19.94], [5.36, 11.97, 20.34], [5.36, 9.47, 20.93], [5.36, 7.02, 21.41], [3.57, 10.92, 21.78], [3.57, 8.48, 22.51], [5.36, 12.42, 22.78], [0.0, 9.14, 11.36]], "top_of_the_easiest_route_A": [[0.0, 8.95, 0.0], [1.79, 12.72, 0.0], [0.0, 11.37, 1.13], [1.79, 7.45, 1.27], [1.79, 9.88, 1.74], [1.79, 9.88, 23.51], [1.79, 7.45, 23.97], [0.0, 11.37, 24.11], [1.79, 2.5, 0.0], [3.58, 6.27, 0.0], [1.79, 4.93, 1.13], [3.58, 1.01, 1.27], [3.58, 3.43, 1.74], [3.58, 3.43, 23.51], [3.58, 1.01, 23.97], [1.79, 4.93, 24.11], [3.58, 8.95, 0.0], [5.36, 12.72, 0.0], [3.58, 11.37, 1.13], [5.36, 7.45, 1.27], [5.36, 9.88, 1.74], [5.36, 9.88, 23.51], [5.36, 7.45, 23.97], [3.58, 11.37, 24.11], [1.79, 12.38, 2.46], [-0.0, 8.43, 2.72], [-0.0, 10.85, 3.45], [1.79, 6.93, 3.82], [1.79, 9.37, 4.26], [1.78, 11.83, 4.9], [-0.02, 7.89, 5.26], [-0.02, 10.33, 5.89], [-1.8, 6.36, 6.3], [1.79, 8.87, 6.68], [1.77, 11.26, 7.42], [-0.05, 7.38, 7.71], [-0.05, 9.83, 8.5], [0.01, 12.28, 8.9], [1.8, 8.34, 8.99], [1.88, 10.68, 10.0], [-0.08, 6.91, 10.14], [0.0, 11.53, 11.4], [-0.09, 6.78, 12.59], [1.95, 10.54, 12.74], [1.79, 8.08, 13.83], [-0.02, 12.04, 13.88], [-0.07, 9.58, 14.13], [-0.09, 7.12, 15.03], [1.75, 10.97, 15.32], [1.78, 8.57, 16.1], [0.02, 12.48, 16.41], [-0.04, 10.01, 16.85], [-0.04, 7.54, 17.47], [1.77, 11.46, 17.86], [1.77, 9.01, 18.49], [-1.81, 6.51, 18.92], [-0.02, 10.47, 19.36], [-0.02, 8.0, 19.96], [1.78, 11.94, 20.35], [1.78, 9.45, 20.96], [1.78, 7.0, 21.42], [-0.01, 10.91, 21.79], [-0.0, 8.47, 22.51], [1.78, 12.41, 22.79], [3.58, 5.94, 2.46], [1.79, 1.99, 2.72], [1.8, 4.41, 3.44], [3.57, 0.48, 3.81], [3.57, 2.92, 4.29], [3.59, 5.41, 4.9], [1.8, 1.44, 5.27], [1.81, 3.91, 5.86], [0.03, -0.09, 6.33], [3.57, 2.42, 6.8], [3.6, 4.88, 7.4], [1.8, 0.89, 7.75], [1.81, 3.4, 8.35], [1.77, 5.88, 8.77], [3.5, 1.9, 9.28], [3.46, 4.37, 9.97], [1.89, 0.32, 10.17], [1.84, 2.82, 11.19], [1.72, 5.52, 11.36], [4.53, 2.59, 11.37], [1.82, 0.13, 12.57], [3.39, 4.22, 12.75], [3.43, 1.71, 13.4], [1.71, 5.63, 13.93], [1.76, 3.17, 14.38], [1.8, 0.61, 14.98], [3.57, 4.58, 15.33], [3.54, 2.13, 15.91], [1.77, 6.07, 16.42], [1.79, 3.6, 16.89], [1.79, 1.09, 17.45], [3.57, 5.05, 17.86], [3.56, 2.56, 18.42], [0.01, 0.08, 18.91], [1.79, 4.03, 19.37], [1.79, 1.55, 19.96], [3.57, 5.51, 20.35], [3.57, 3.01, 20.93], [3.57, 0.55, 21.42], [1.79, 4.47, 21.79], [1.79, 2.03, 22.52], [3.57, 5.97, 22.79], [5.36, 12.38, 2.45], [3.58, 8.44, 2.72], [3.58, 10.85, 3.44], [5.38, 6.93, 3.82], [5.38, 9.38, 4.29], [5.37, 11.85, 4.88], [3.6, 7.89, 5.26], [3.59, 10.34, 5.87], [1.8, 6.4, 6.31], [5.4, 8.86, 6.76], [5.38, 11.31, 7.35], [3.64, 7.36, 7.71], [3.63, 9.82, 8.36], [3.6, 12.25, 8.76], [5.44, 8.38, 9.2], [5.48, 10.83, 9.89], [3.49, 6.91, 10.15], [3.87, 9.4, 11.02], [3.66, 11.85, 11.35], [5.41, 7.58, 11.39], [3.5, 6.76, 12.6], [5.4, 10.55, 12.7], [5.4, 8.13, 13.61], [3.6, 12.03, 13.94], [3.61, 9.56, 14.38], [3.62, 7.07, 15.05], [5.35, 11.02, 15.38], [5.38, 8.56, 16.0], [3.54, 12.48, 16.43], [3.58, 10.02, 16.9], [3.59, 7.54, 17.48], [5.36, 11.49, 17.88], [5.37, 9.01, 18.45], [1.78, 6.53, 18.92], [3.57, 10.46, 19.37], [3.58, 8.0, 19.96], [5.36, 11.95, 20.35], [5.37, 9.46, 20.94], [5.36, 7.0, 21.42], [3.57, 10.91, 21.8], [3.58, 8.47, 22.51], [5.36, 12.42, 22.79], [1.62, 8.34, 11.43]]}, "notes_on_the_results": {"doubts": ["For Ta in place of Cu, with one Cu vacancy, at the boundary: its highest hop along [2-30] moves 5 atoms at once, by 7.6 Å in all, in a cell only 8.4 Å wide, so its barrier may depend on that width.", "For Ta as an interstitial, or on a site beside an interstitial Cu atom, at the boundary: in this narrow cell it can travel through its periodic image, by a closed row of displaced atoms or by leaving a part of itself behind, which is no lone defect's route. Such forms, and the hops whose proposed paths do so, were set aside. ", "For Ta as an interstitial, or on a site beside an interstitial Cu atom, at the boundary: its highest hop along [2-30] moves 4 atoms at once, by 7.8 Å in all, in a cell only 8.4 Å wide, so its barrier may depend on that width."]}, "run_times": ["search for forms and paths on the learned potential PET-MAD, 19 runs (107 to 151 atoms): 2 to 4,444 s each on 8 vCPUs (AMD EPYC, AMD EPYC 9755).", "search for forms and paths on the learned potential PET-MAD, 3 runs (149 to 151 atoms): 2,149 to 5,610 s each on 16 vCPUs (AMD EPYC 9755, Intel Xeon 6975P-C).", "force constants on the learned potential PET-MAD, from which DFT's optimiser starts, 21 runs (149 to 151 atoms): 52 to 200 s each on 8 vCPUs (AMD EPYC 9755).", "r²SCAN relaxations of forms, paths and saddles in the DFT code, 24 runs (149 to 151 atoms): 15 to 171 s each on one H100.", "r²SCAN single point, with a search for lower electronic states, in the DFT code, 16 runs (149 to 151 atoms): 32 to 50 s each on one H100.", "PBEsol stresses of the perfect crystal, for its lattice, in the DFT code (1 atoms): 4 s on 16 vCPUs (AMD EPYC).", "PBEsol single point, with a search for lower electronic states, in the DFT code, 8 runs (149 to 151 atoms): 24 to 27 s each on one H100.", "RPBE stresses of the perfect crystal, for its lattice, in the DFT code (1 atoms): 5 s on 16 vCPUs (AMD EPYC).", "RPBE single point, with a search for lower electronic states, in the DFT code, 8 runs (149 to 151 atoms): 25 to 31 s each on one H100.", "r²SCAN single point, with a search for lower electronic states, in the DFT code, 7 runs (107 to 150 atoms): 23 to 49 s each on one H200.", "PBEsol single point, with a search for lower electronic states, in the DFT code, 5 runs (107 to 150 atoms): 18 to 27 s each on one H200.", "RPBE single point, with a search for lower electronic states, in the DFT code, 5 runs (107 to 150 atoms): 18 to 30 s each on one H200.", "r²SCAN relaxations of forms, paths and saddles in the DFT code, 8 runs (107 to 108 atoms): 240 to 584 s each on 8 vCPUs (AMD EPYC, Intel Xeon).", "r²SCAN single point, with a search for lower electronic states, in the DFT code (108 atoms): 371 s on 16 vCPUs (AMD EPYC).", "PBEsol single point, with a search for lower electronic states, in the DFT code (108 atoms): 311 s on 8 vCPUs (AMD EPYC).", "RPBE single point, with a search for lower electronic states, in the DFT code (108 atoms): 339 s on 8 vCPUs (AMD EPYC)."]}